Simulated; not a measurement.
{"material": "amorphous SiO₂/largely crystalline HfO₂ with an oxide layer of 75% Ti and 25% Li", "family": "dipole layers between amorphous silica and largely crystalline hafnia", "design": {"dopant": "Li", "codopant": "Ti", "share": 75}, "added_cations_1e14_per_cm2": {"Li": 1.81, "Ti": 5.44}, "method": "Learned potentials made this structure. NEP89 quenched the two films, and PET-MAD relaxed them, and then, with every mass set to 25 u, melted the middle of the stack at 5000 K, held it at 3200 K for 4.5 ps, cooled it to 1400 K in 9 ps and then to 100 K, and relaxed it. r²SCAN at 500 eV (PAW, Γ point, dipole correction) then relaxed it for up to 12 steps, towards 0.12 eV/Å. Atoms tagged 0 stayed where the potentials put them, and those tagged 2 moved as one body. The undoped stacks' and crystalline oxides' values were calculated beforehand in the DFT code, with the same PAW files. A threshold shift is the vacuum step of a blank, which is the same stack with a layer of HfO₂, less this stack's.", "check_against_measurements": "This method missed its check: for six elements, differences between mean shifts were 0.32 V off, where 0.25 was allowed and predicting no change gives 0.44. That supports a large change's direction, and not its size. The other quantities are unchecked. No measured shift was compared for Li. Measured with Ti alone, in other stacks: about +0.25 V for 1 nm of its oxide (Maeng et al., Applied Physics Letters 96, 082905, 2010).", "limits": "There is no silicon channel, gate metal or fixed charge, and the layer was put at the interface by hand. The potentials have no explicit long-range electrostatics. PET-MAD's energies favour large dipoles more than r²SCAN's do, so it probably exaggerates differences between layers. The slab's free faces can set its gap. The melt's height is fixed by an assumed volume for each oxide, which the added thickness mostly repeats.", "note": "This is one small glass. Its step scatters from glass to glass by 0.6 to 1.2 V, depending on the layer, so only the mean of many is a prediction. A state's shares are as the DFT code divides it among the atoms, and another division would give other shares.", "zero_of_the_shifts": "The blank only adds HfO₂ to HfO₂, which should shift nothing, yet its vacuum step lies 0.26 ± 0.05 V from that of the stack with no layer, for an unknown cause. So the zero of these shifts is unsure by about that much, and those from the blank were mostly more negative than the measured ones.", "threshold_shift_of_all_cells_V": {"mean": -0.454, "standard_error": 0.077, "cells": 128, "mean_from_the_stack_with_no_layer": -0.189}, "r2SCAN": {"vacuum_step_hafnia_less_silica_eV": -1.079, "slab_gap_eV": 3.031, "highest_filled_state_shares": {"O": 0.96, "Si": 0.0, "Hf": 0.04, "Ti": 0.0, "Li": 0.0}, "lowest_empty_state_shares": {"O": 0.21, "Si": 0.0, "Hf": 0.03, "Ti": 0.75, "Li": 0.0}, "threshold_shift_V": -0.092, "largest_force_left_eV_per_angstrom": 0.045, "dopants": {"Li": {"effective_coordination_number": 3.71, "oxygen_bond_angstrom": 2.012, "share_of_its_oxygens_on_Si": 0.38, "share_of_its_oxygens_on_Hf": 0.75}, "Ti": {"effective_coordination_number": 4.31, "oxygen_bond_angstrom": 1.86, "share_of_its_oxygens_on_Si": 0.29, "share_of_its_oxygens_on_Hf": 0.75}}, "Si_O_Si_bridges": 43, "oxygens_on_one_Si": 10, "O_O_bonds": 0}, "structure_from_the_learned_potentials": {"cell_angstrom": [10.5, 10.5, 28.0], "elements": "O O O O O Si Si O O O O O O O Si O O Si O O O Si Si Si Si O O Si O O O Si O Si O O O O O O O Si O O O Si O Si O O Si Si O O Si O Si O O Si Si O O O Si O Si O O Si O Si Hf Hf Hf Hf Hf O O O O Hf O O Hf O Hf Hf Hf O O O O Hf O Hf O O O O O O O O O O O O O O O Hf Hf O Hf O Hf O O O Hf O Hf O O O O Hf O Hf O Hf Hf Hf O O O O O O O O O Hf Ti O Li Ti O O Ti O O O Li O O O Ti O O Ti Ti O O", "tags": "111011110011111000011110100010110000011011011000010000010010110001100001212121212122212122111222111222212211211212212212111122111111212212212211111111111111111111111", "positions_angstrom": [[4.854, 3.296, 15.174], [2.585, 6.046, 11.972], [2.256, 4.566, 9.812], [6.349, 4.383, 5.55], [6.649, 8.795, 9.222], [3.167, 4.798, 11.165], [1.88, 2.538, 12.556], [4.655, 5.06, 10.606], [3.03, 7.819, 5.902], [0.044, 4.913, 8.28], [10.409, 0.308, 9.786], [9.112, 4.444, 12.201], [7.874, 0.251, 10.387], [6.456, 3.496, 9.547], [3.666, 0.844, 10.816], [4.617, 9.996, 6.07], [5.6, 1.878, 5.556], [1.66, 4.864, 8.336], [2.139, 3.711, 7.304], [3.095, 3.646, 12.403], [9.612, 9.94, 12.225], [7.732, 5.27, 12.478], [2.499, 9.152, 9.172], [7.954, 4.515, 5.814], [6.13, 5.084, 9.909], [3.749, 8.804, 8.251], [10.024, 2.492, 7.236], [2.183, 3.877, 5.683], [4.399, 2.08, 10.048], [4.959, 3.397, 7.629], [1.443, 8.966, 17.693], [9.708, 3.29, 11.295], [3.728, 3.622, 5.253], [8.817, 10.15, 5.95], [9.662, 0.844, 5.218], [1.021, 2.878, 5.088], [1.15, 9.013, 8.249], [6.653, 4.368, 13.285], [6.314, 6.218, 8.762], [2.187, 6.271, 7.741], [0.79, 3.196, 11.569], [1.347, 1.65, 15.608], [5.723, 0.973, 8.029], [9.193, 8.584, 9.691], [4.793, 10.445, 11.587], [6.803, 7.678, 8.101], [1.872, 5.429, 5.275], [10.202, 9.527, 8.732], [5.679, 7.827, 6.932], [9.525, 8.442, 17.213], [5.149, 3.364, 6.002], [10.038, 2.383, 5.608], [9.385, 9.998, 7.451], [8.171, 4.303, 7.429], [5.798, 0.552, 6.446], [2.815, 0.151, 9.649], [9.48, 3.697, 8.178], [8.848, 3.365, 5.068], [9.23, 1.851, 11.872], [4.233, 8.568, 6.737], [7.758, 9.136, 10.326], [9.3, 3.261, 9.724], [7.244, 10.468, 6.067], [8.555, 5.945, 5.297], [9.135, 7.288, 6.017], [2.567, 1.211, 11.957], [5.429, 2.419, 8.835], [8.223, 7.359, 7.376], [0.26, 7.228, 6.194], [1.817, 6.752, 6.23], [8.934, 8.699, 5.215], [9.363, 0.472, 11.033], [1.144, 1.376, 22.496], [2.675, 4.942, 18.712], [3.739, 3.126, 21.411], [0.376, 1.653, 18.866], [8.987, 6.626, 21.388], [6.422, 3.089, 17.351], [2.622, 4.875, 21.116], [10.5, 7.392, 12.396], [7.868, 4.877, 21.103], [6.21, 9.86, 15.851], [5.11, 3.13, 22.884], [7.552, 10.12, 22.921], [6.404, 1.374, 22.507], [4.733, 0.706, 16.743], [3.74, 6.628, 21.408], [3.026, 10.204, 17.416], [8.985, 10.126, 21.387], [2.296, 3.124, 22.932], [8.091, 3.125, 15.253], [1.172, 6.432, 19.156], [9.339, 5.426, 16.812], [6.404, 4.876, 22.504], [10.354, 3.126, 22.863], [1.148, 4.874, 22.498], [5.042, 8.905, 14.196], [3.839, 3.292, 19.124], [9.988, 9.73, 14.719], [5.149, 1.382, 20.926], [5.15, 8.376, 20.924], [7.553, 6.626, 22.919], [2.295, 6.626, 22.925], [4.0, 9.743, 19.164], [7.868, 8.375, 21.1], [10.396, 1.379, 20.906], [1.494, 4.748, 14.614], [7.592, 0.475, 16.836], [10.397, 8.38, 20.908], [1.126, 2.036, 13.976], [1.785, 0.058, 15.725], [6.406, 8.374, 22.503], [3.532, 7.708, 14.913], [7.552, 3.127, 22.921], [1.148, 8.377, 22.496], [3.935, 6.578, 19.2], [3.737, 10.129, 21.407], [5.108, 10.129, 22.879], [3.732, 4.721, 16.961], [2.294, 10.127, 22.928], [9.047, 8.297, 13.393], [9.111, 6.676, 19.246], [4.489, 2.705, 17.293], [2.224, 8.266, 10.458], [10.355, 6.627, 22.862], [5.108, 6.628, 22.884], [4.043, 5.888, 14.519], [5.045, 8.139, 18.744], [4.275, 8.531, 16.744], [0.104, 8.182, 18.934], [9.837, 7.227, 15.103], [10.17, 4.974, 18.67], [8.986, 3.127, 21.388], [8.212, 2.33, 17.007], [2.621, 1.378, 21.113], [10.397, 4.874, 20.91], [2.164, 1.128, 18.392], [2.624, 8.38, 21.115], [5.147, 4.881, 20.925], [1.14, 3.505, 19.162], [10.352, 10.132, 22.861], [7.868, 1.376, 21.11], [9.692, 10.213, 19.222], [8.05, 7.067, 16.396], [5.915, 9.762, 12.832], [1.694, 7.307, 15.771], [9.772, 0.821, 13.621], [1.725, 7.607, 12.067], [2.599, 2.576, 16.06], [7.28, 8.727, 11.862], [6.552, 4.116, 15.067], [6.7, 5.701, 15.921], [7.545, 8.518, 15.088], [7.184, 5.6, 11.006], [8.286, 9.705, 18.029], [6.764, 8.333, 17.657], [0.014, 1.834, 16.636], [9.137, 3.02, 18.812], [3.292, 4.388, 15.182], [1.202, 4.992, 17.218], [2.468, 8.47, 13.459], [0.533, 5.77, 15.706], [0.379, 8.812, 15.925], [8.028, 6.568, 13.326], [6.608, 0.34, 14.034]]}, "structure_after_r2SCAN": {"cell_angstrom": [10.5, 10.5, 28.0], "elements": "O O O O O Si Si O O O O O O O Si O O Si O O O Si Si Si Si O O Si O O O Si O Si O O O O O O O Si O O O Si O Si O O Si Si O O Si O Si O O Si Si O O O Si O Si O O Si O Si Hf Hf Hf Hf Hf O O O O Hf O O Hf O Hf Hf Hf O O O O Hf O Hf O O O O O O O O O O O O O O O Hf Hf O Hf O Hf O O O Hf O Hf O O O O Hf O Hf O Hf Hf Hf O O O O O O O O O Hf Ti O Li Ti O O Ti O O O Li O O O Ti O O Ti Ti O O", "tags": "111011110011111000011110100010110000011011011000010000010010110001100001212121212122212122111222111222212211211212212212111122111111212212212211111111111111111111111", "positions_angstrom": [[5.42, 3.34, 15.028], [2.866, 6.103, 11.89], [2.309, 4.601, 9.795], [6.349, 4.383, 5.55], [6.695, 8.851, 9.162], [3.306, 4.806, 11.08], [2.087, 2.474, 12.456], [4.799, 5.0, 10.536], [3.03, 7.819, 5.902], [0.044, 4.913, 8.28], [10.401, 0.311, 9.782], [9.544, 4.576, 12.016], [7.892, 0.242, 10.441], [6.587, 3.467, 9.467], [3.8, 0.835, 10.708], [4.617, 9.996, 6.07], [5.6, 1.878, 5.556], [1.66, 4.864, 8.336], [2.139, 3.711, 7.304], [3.223, 3.642, 12.277], [9.676, 10.008, 12.246], [8.113, 5.289, 12.376], [2.514, 9.259, 9.131], [7.954, 4.515, 5.814], [6.28, 5.044, 9.887], [3.749, 8.804, 8.251], [10.024, 2.492, 7.236], [2.183, 3.877, 5.683], [4.488, 2.14, 10.04], [4.959, 3.397, 7.629], [2.088, 9.084, 17.544], [9.906, 3.255, 11.219], [3.728, 3.622, 5.253], [8.817, 10.15, 5.95], [9.662, 0.844, 5.218], [1.021, 2.878, 5.088], [1.15, 9.013, 8.249], [7.239, 4.287, 13.286], [6.375, 6.236, 8.792], [2.187, 6.271, 7.741], [0.97, 2.93, 11.393], [1.864, 1.664, 15.456], [5.723, 0.973, 8.029], [9.234, 8.562, 9.675], [4.968, 10.394, 11.347], [6.803, 7.678, 8.101], [1.872, 5.429, 5.275], [10.202, 9.527, 8.732], [5.679, 7.827, 6.932], [10.167, 8.498, 17.057], [5.149, 3.364, 6.002], [10.038, 2.383, 5.608], [9.385, 9.998, 7.451], [8.171, 4.303, 7.429], [5.798, 0.552, 6.446], [2.855, 0.285, 9.52], [9.48, 3.697, 8.178], [8.848, 3.365, 5.068], [9.262, 1.916, 11.873], [4.233, 8.568, 6.737], [7.81, 9.124, 10.274], [9.362, 3.192, 9.696], [7.244, 10.468, 6.067], [8.555, 5.945, 5.297], [9.135, 7.288, 6.017], [2.831, 1.138, 11.967], [5.494, 2.434, 8.808], [8.223, 7.359, 7.376], [0.26, 7.228, 6.194], [1.817, 6.752, 6.23], [8.934, 8.699, 5.215], [9.387, 0.52, 11.052], [1.901, 1.461, 22.324], [3.342, 5.036, 18.555], [4.495, 3.211, 21.239], [1.127, 1.733, 18.697], [9.744, 6.711, 21.215], [6.978, 3.066, 17.131], [3.379, 4.96, 20.943], [10.84, 7.507, 12.29], [8.624, 4.962, 20.931], [6.741, 10.014, 15.564], [5.866, 3.215, 22.712], [8.308, 10.205, 22.749], [7.16, 1.459, 22.335], [5.298, 0.773, 16.462], [4.496, 6.713, 21.236], [3.687, 10.244, 17.261], [9.742, 10.211, 21.214], [3.053, 3.208, 22.76], [8.775, 3.082, 15.215], [1.866, 6.518, 18.959], [9.942, 5.474, 16.72], [7.161, 4.961, 22.332], [11.11, 3.21, 22.69], [1.905, 4.958, 22.326], [5.466, 9.004, 14.003], [4.536, 3.41, 18.962], [10.474, 9.795, 14.633], [5.906, 1.467, 20.753], [5.906, 8.461, 20.752], [8.309, 6.711, 22.746], [3.051, 6.711, 22.752], [4.685, 9.849, 18.988], [8.625, 8.46, 20.928], [11.153, 1.464, 20.734], [2.028, 4.816, 14.48], [8.146, 0.473, 16.681], [11.153, 8.465, 20.736], [1.385, 2.058, 13.9], [2.358, 0.093, 15.563], [7.162, 8.458, 22.33], [4.071, 7.73, 14.818], [8.309, 3.212, 22.748], [1.905, 8.462, 22.323], [4.632, 6.638, 19.039], [4.494, 10.214, 21.235], [5.865, 10.214, 22.707], [4.293, 4.749, 16.764], [3.05, 10.212, 22.756], [9.404, 8.316, 13.375], [9.818, 6.745, 19.09], [4.992, 2.733, 17.11], [2.398, 8.461, 10.489], [11.112, 6.712, 22.69], [5.865, 6.712, 22.712], [4.586, 5.946, 14.324], [5.729, 8.197, 18.61], [4.971, 8.588, 16.58], [0.772, 8.249, 18.76], [10.374, 7.256, 14.958], [10.841, 5.021, 18.536], [9.742, 3.212, 21.216], [8.805, 2.306, 16.967], [3.377, 1.463, 20.94], [11.153, 4.959, 20.738], [2.964, 1.334, 18.101], [3.38, 8.465, 20.942], [5.903, 4.966, 20.753], [1.846, 3.568, 19.032], [11.109, 10.217, 22.689], [8.624, 1.46, 20.937], [10.379, 10.296, 19.049], [8.638, 7.085, 16.382], [6.186, 9.876, 12.6], [2.275, 7.314, 15.743], [9.892, 0.933, 13.671], [2.066, 7.687, 12.07], [3.14, 2.621, 15.745], [7.363, 8.647, 11.77], [7.181, 4.061, 15.077], [7.334, 5.677, 15.849], [8.018, 8.518, 15.066], [7.376, 5.502, 10.964], [8.914, 9.725, 17.876], [7.5, 8.192, 17.739], [0.618, 1.832, 16.572], [9.835, 3.067, 18.7], [3.855, 4.419, 14.975], [1.802, 4.985, 17.077], [2.851, 8.493, 13.487], [1.092, 5.812, 15.599], [0.975, 8.894, 15.746], [8.381, 6.634, 13.154], [7.066, 0.416, 13.792]]}, "run_times": ["melt and quench of 2 cells with the learned potential PET-MAD, 64 runs (165 atoms): 2,270 to 5,485 s each on 4 vCPUs (AMD EPYC, Intel Xeon).", "r²SCAN relaxation, 128 runs (165 atoms): 124 to 843 s each on 16 vCPUs (AMD EPYC, Intel Xeon).", "HSE06 single point, 4 runs (165 atoms): 485 to 1,230 s each on 16 vCPUs (AMD EPYC, Intel Xeon)."]}